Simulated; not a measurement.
{"formula": "ThBi2", "space_group": "P4/nmm", "property": "plasma frequency and Fermi velocity", "method": {"name": "r²SCAN+rVV10", "program": "The DFT code and BoltzTraP2 26.3.1", "known_error": "In our tests on 28 metals, its plasma frequencies missed the measured ones by 13% in the median and were mostly too high, most of all in the magnets Fe and FeSn, at 1.7 and 2.6 times the measured."}, "notes": ["BoltzTraP2 interpolated the bands from 4620 irreducible k-points. The sums over the Fermi surface are at 300 K, without spin–orbit coupling. The plasma frequency is Drude's, unscreened. All electrons are taken to have one mean free path λ, which isn't calculated. Correlations that make electrons heavier are left out."], "caution": "The crystal's structure or ground state is in some doubt; see the notes after the results.", "structure": {"origin_choice": 2, "cell": {"a": 4.519, "c": 9.321}, "sites": [["Th", "2c", 0.25, 0.25, 0.2797], ["Bi", "2a", 0.75, 0.25, 0], ["Bi", "2c", 0.25, 0.25, 0.637]], "relaxed_in": "r²SCAN+rVV10", "starting_structure": "a measured one from the Crystallography Open Database"}, "values": {"plasma_frequency_eV": 4.55, "rms_fermi_velocity_1e5_m_per_s": 8.74, "resistivity_times_mean_free_path_1e-16_ohm_m2": 22.7, "lowest_plasma_frequency_eV": 2.98, "highest_plasma_frequency_eV": 5.17, "resistivity_times_mean_free_path_along_best_axis_1e-16_ohm_m2": 18.3, "resistivity_times_mean_free_path_along_worst_axis_1e-16_ohm_m2": 44.1}, "ground_state": {"method": "r²SCAN+rVV10", "program": "dft", "energy_above_hull_meV_per_atom": 0, "magnetic_order": "none"}, "notes_on_the_results": {"notes": ["The plasma frequency is 5.17 eV in the ab plane and 2.98 along c, with a root mean square of 4.55. On their own k-mesh, these sums have 0.33 states per eV and atom at the Fermi level.", "The resistivity times λ is 18.3 × 10⁻¹⁶ Ω m² in the ab plane and 44.1 along c, with a harmonic mean of 22.7.", "The remaining notes are on the crystal's structure and ground state.", "Learned potentials relaxed some other structures of this formula and put them higher, and DFT didn't calculate them, so one may still be lower."]}, "run_times": {"this_property": ["r²SCAN+rVV10 single point with band energies (6 atoms, 216 k-points, bands at 50 k-points): 10 s on 4 vCPUs (AMD EPYC).", "r²SCAN+rVV10 single point with band energies, 11 runs (6 atoms, 216 k-points): from 9 s (bands at 126 k-points) to 40 s (bands at 2,310 k-points) on 16 vCPUs (AMD EPYC), summing to 3.4 min.", "BoltzTraP2, band interpolation and Boltzmann transport, 5 runs (6 atoms, 5 bands): from 8 s (264 irreducible k-points) to 20 s (1,738 irreducible k-points) on 4 vCPUs (AMD EPYC), summing to 57 s.", "BoltzTraP2, band interpolation and Boltzmann transport (6 atoms, 5 bands, 4,620 irreducible k-points): 1.7 min on 32 vCPUs (AMD EPYC).", "Together these used 1.9 vCPU-hours."]}}